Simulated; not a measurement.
{"material": "amorphous Al₀.₇Nd₀.₃O₁.₅ on monolayer WS₂", "family": "amorphous insulators on monolayer channels", "design": {"channel": "WS2", "host": "Al", "guest": "Nd", "share": 0.3, "nitrogen": 0}, "what": "one cell of amorphous Al₀.₇Nd₀.₃O₁.₅", "formula": "Al32Nd14O69", "method": "Quenched from the melt with the learned potential PET-MAD, which also gave the vibrations, and relaxed with its cell in r²SCAN (our DFT code). The gap with vibrations is from one snapshot, so its difference from the gap at rest is noisy. A gap is at Γ. It passes over one filled level for every 20 anions, and up to as many empty ones that are spread over fewer than ten atoms. Our DFT code is version 0.2.0, and VASP is version 6.6.1, in our patched build r10. PET-MAD gives forces in two ways, as the gradient of its energy and by a quicker direct prediction, which needn't agree with it. This cell was quenched with the gradient, and the glasses in the method's own check against measurements with the direct forces. The optical permittivity is from r²SCAN in VASP.", "check_against_measurements": {"summary": "This method failed its check, against 20 barriers for holes by photoemission on MoS₂ and WS₂ of one or more layers. A change of insulator was 1.31 eV off (root mean square), where 0.5 was allowed and predicting no change gives 1.28. The values were 1.0 eV off, and the worst, one each of TiO₂ and ZnO, 2.5 eV. Three changes of channel on silica were 0.95 eV off, against 0.57. Six conduction edges by internal photoemission were from 0.4 eV too low to 1.4 eV too high. These figures are from before hydrogen was tethered to the anions in the melt. The channel's gap, which the barrier for electrons subtracts, is unchecked, as are the density, the permittivity and the bonds.", "properties": {}}, "known_limit": "Where our DFT code holds a lanthanide's 4f shell in the core, it uses pslibrary's PAW files with an added f projector. That projector was set by agreement with VASP, so a repeat in VASP isn't wholly independent.", "caveats": ["The learned potential treated Nd as La. DFT has Nd with its 4f shell in the core, so the edges leave out any 4f levels.", "By our own rule, a cell is partly crystallised if its cations' strongest Bragg peak is over half a perfect crystal's. Glassy ones have 0.15 to 0.4 of it, and some lie between.", "The hybrid's gaps of these glasses can miss those of real films by about 2 eV either way. Silica's is 9.9 eV against a measured 8.9 (Afanas'ev and Stesmans, 2000)."], "quench_ps": 14.1, "partly_crystallised": false, "density_g_cm3": 4.4, "optical_permittivity_zz": 3.14, "gap_ev": {"r2scan": 4.316, "hse06": 5.37, "dielectric_dependent_pbe0": 6.764, "dielectric_dependent_pbe0_with_vibrations": 6.552}, "cations": {"Al": {"anions_around": 4.281, "median_bond_angstrom": 1.782}, "Nd": {"anions_around": 7.0, "median_bond_angstrom": 2.43}}, "largest_force_left_ev_angstrom": 0.052, "structure_from_learned_potential": {"lattice_angstrom": [[11.614, 0.0, 0.0], [0.0, 11.614, 0.0], [0.0, 0.0, 11.614]], "sites_fractional": [["O", 0.0786, 0.3989, 0.342], ["Nd", 0.1696, 0.5145, 0.4852], ["Nd", 0.9294, 0.2667, 0.5964], ["O", 0.0764, 0.7051, 0.9928], ["O", 0.9296, 0.0702, 0.1748], ["O", 0.6244, 0.0219, 0.0356], ["O", 0.2721, 0.6352, 0.8692], ["Al", 0.6437, 0.3478, 0.3922], ["O", 0.0936, 0.755, 0.2527], ["O", 0.6346, 0.1982, 0.4262], ["O", 0.8993, 0.8744, 0.4747], ["O", 0.3009, 0.8623, 0.3347], ["O", 0.5403, 0.1649, 0.6487], ["O", 0.1054, 0.7374, 0.4771], ["O", 0.2667, 0.3591, 0.1862], ["Al", 0.4391, 0.5196, 0.4363], ["Nd", 0.5619, 0.7229, 0.5692], ["O", 0.6242, 0.2268, 0.8871], ["O", 0.0927, 0.2366, 0.7389], ["Nd", 0.2221, 0.2712, 0.0041], ["Al", 0.3363, 0.9287, 0.2003], ["Al", 0.1358, 0.0763, 0.432], ["Al", 0.5545, 0.975, 0.3456], ["Nd", 0.4082, 0.2134, 0.4993], ["Al", 0.9442, 0.2072, 0.1048], ["O", 0.7198, 0.0231, 0.8216], ["Al", 0.2141, 0.9573, 0.9933], ["Al", 0.9511, 0.735, 0.4822], ["Al", 0.1667, 0.2901, 0.2824], ["O", 0.6359, 0.4287, 0.0298], ["O", 0.8742, 0.5823, 0.0796], ["O", 0.3169, 0.5209, 0.3461], ["O", 0.1403, 0.5837, 0.6673], ["O", 0.8656, 0.3291, 0.1427], ["O", 0.8807, 0.6229, 0.4075], ["Al", 0.0059, 0.1659, 0.8399], ["O", 0.5959, 0.8311, 0.3842], ["O", 0.006, 0.1361, 0.4724], ["O", 0.0891, 0.981, 0.3172], ["Nd", 0.6532, 0.2233, 0.098], ["O", 0.6855, 0.5425, 0.5914], ["Al", 0.6907, 0.7668, 0.8536], ["O", 0.2896, 0.898, 0.8626], ["O", 0.8405, 0.7949, 0.8886], ["Al", 0.5848, 0.9978, 0.8905], ["O", 0.4629, 0.0781, 0.848], ["O", 0.6756, 0.6106, 0.2035], ["O", 0.9618, 0.5835, 0.831], ["Al", 0.0908, 0.0407, 0.1758], ["Al", 0.5826, 0.7144, 0.2818], ["Al", 0.5888, 0.4878, 0.1616], ["Al", 0.2382, 0.2399, 0.707], ["O", 0.6909, 0.7878, 0.7055], ["O", 0.7355, 0.4633, 0.8157], ["O", 0.9051, 0.6905, 0.6186], ["Al", 0.5031, 0.229, 0.7865], ["O", 0.4748, 0.9835, 0.214], ["Al", 0.3211, 0.0405, 0.8102], ["Al", 0.6184, 0.9169, 0.1448], ["O", 0.3857, 0.5736, 0.5678], ["O", 0.0413, 0.807, 0.7689], ["Nd", 0.8627, 0.9079, 0.6859], ["Nd", 0.3567, 0.4852, 0.7451], ["O", 0.4527, 0.019, 0.4475], ["O", 0.8751, 0.2443, 0.7965], ["Al", 0.1535, 0.7421, 0.1211], ["Al", 0.314, 0.5041, 0.1958], ["O", 0.1239, 0.4413, 0.9527], ["O", 0.5295, 0.3769, 0.7326], ["O", 0.1991, 0.9573, 0.5031], ["O", 0.024, 0.2317, 0.975], ["O", 0.5358, 0.6182, 0.3847], ["Nd", 0.216, 0.7767, 0.6969], ["O", 0.7806, 0.4158, 0.4111], ["Al", 0.6271, 0.5144, 0.9058], ["O", 0.9553, 0.0275, 0.8308], ["Nd", 0.9082, 0.4887, 0.2574], ["O", 0.9406, 0.471, 0.5913], ["O", 0.68, 0.0083, 0.2634], ["Nd", 0.4321, 0.7135, 0.985], ["O", 0.248, 0.0381, 0.1374], ["O", 0.6131, 0.3646, 0.2443], ["O", 0.5012, 0.5763, 0.8516], ["Nd", 0.8549, 0.0299, 0.3743], ["O", 0.3859, 0.8236, 0.5844], ["Al", 0.9891, 0.5846, 0.6839], ["O", 0.2265, 0.189, 0.3822], ["O", 0.7891, 0.0807, 0.5713], ["Al", 0.8157, 0.5295, 0.5134], ["O", 0.8148, 0.1634, 0.0024], ["Al", 0.7564, 0.6773, 0.0879], ["O", 0.5082, 0.3876, 0.4533], ["O", 0.75, 0.8269, 0.1174], ["O", 0.2274, 0.6006, 0.1098], ["O", 0.0734, 0.9403, 0.0541], ["O", 0.2646, 0.3424, 0.598], ["Al", 0.1467, 0.8399, 0.3666], ["Al", 0.1683, 0.5817, 0.9641], ["Al", 0.7601, 0.1659, 0.8562], ["Al", 0.6662, 0.4232, 0.6859], ["O", 0.0913, 0.2033, 0.1805], ["Al", 0.977, 0.7267, 0.8777], ["O", 0.2152, 0.0916, 0.911], ["O", 0.3428, 0.2809, 0.8188], ["Nd", 0.9026, 0.4256, 0.9385], ["O", 0.5308, 0.7843, 0.1566], ["O", 0.2783, 0.8322, 0.0884], ["O", 0.7307, 0.305, 0.6185], ["Nd", 0.8683, 0.9613, 0.0081], ["Al", 0.6702, 0.1734, 0.5732], ["O", 0.2951, 0.1039, 0.6739], ["O", 0.5668, 0.8468, 0.8953], ["Al", 0.3444, 0.9176, 0.4768], ["O", 0.4488, 0.5359, 0.1365], ["O", 0.6758, 0.6532, 0.9584]]}, "structure_after_r2scan": {"lattice_angstrom": [[11.332, 0.187, -0.107], [0.187, 11.511, 0.286], [-0.107, 0.286, 11.545]], "sites_fractional": [["O", 0.0803, 0.397, 0.3347], ["Nd", 0.1645, 0.5125, 0.4811], ["Nd", 0.9271, 0.2615, 0.5989], ["O", 0.0678, 0.7109, 0.9848], ["O", 0.9371, 0.059, 0.1757], ["O", 0.6278, 0.0281, 0.0386], ["O", 0.269, 0.636, 0.8714], ["Al", 0.645, 0.3477, 0.3962], ["O", 0.0962, 0.7605, 0.2538], ["O", 0.6287, 0.1953, 0.4322], ["O", 0.8971, 0.8726, 0.4808], ["O", 0.3139, 0.8588, 0.3402], ["O", 0.5381, 0.1653, 0.6582], ["O", 0.1108, 0.7346, 0.4816], ["O", 0.2737, 0.3539, 0.1817], ["Al", 0.4349, 0.523, 0.4375], ["Nd", 0.5656, 0.7155, 0.5691], ["O", 0.6222, 0.2264, 0.891], ["O", 0.0892, 0.2391, 0.7317], ["Nd", 0.2228, 0.2661, 0.0062], ["Al", 0.3624, 0.9095, 0.1959], ["Al", 0.1444, 0.074, 0.44], ["Al", 0.5651, 0.9894, 0.3543], ["Nd", 0.41, 0.2148, 0.5004], ["Al", 0.9457, 0.1988, 0.1037], ["O", 0.7183, 0.0269, 0.8219], ["Al", 0.2145, 0.9523, 0.9913], ["Al", 0.9514, 0.7318, 0.4762], ["Al", 0.1717, 0.2866, 0.2799], ["O", 0.6202, 0.4302, 0.0248], ["O", 0.8704, 0.5735, 0.0798], ["O", 0.3111, 0.5166, 0.3447], ["O", 0.1488, 0.5791, 0.67], ["O", 0.8603, 0.3198, 0.1399], ["O", 0.8942, 0.6177, 0.3955], ["Al", 0.0223, 0.1551, 0.8438], ["O", 0.6007, 0.8345, 0.3818], ["O", 0.0113, 0.1406, 0.4708], ["O", 0.0981, 0.9803, 0.3267], ["Nd", 0.6579, 0.2277, 0.0974], ["O", 0.6884, 0.5399, 0.5864], ["Al", 0.6807, 0.7734, 0.851], ["O", 0.2869, 0.8967, 0.8581], ["O", 0.8329, 0.7967, 0.8914], ["Al", 0.5819, 0.0082, 0.8952], ["O", 0.4498, 0.0874, 0.8582], ["O", 0.6655, 0.6138, 0.2003], ["O", 0.9615, 0.58, 0.8294], ["Al", 0.1012, 0.0315, 0.1791], ["Al", 0.5778, 0.7206, 0.2812], ["Al", 0.5826, 0.4906, 0.1573], ["Al", 0.2356, 0.2525, 0.7013], ["O", 0.6885, 0.7946, 0.7022], ["O", 0.7364, 0.4638, 0.8167], ["O", 0.894, 0.6649, 0.6027], ["Al", 0.4975, 0.2352, 0.7901], ["O", 0.481, 0.0027, 0.2226], ["Al", 0.3135, 0.0418, 0.8043], ["Al", 0.6188, 0.9284, 0.1555], ["O", 0.3804, 0.5778, 0.5649], ["O", 0.0262, 0.7994, 0.7467], ["Nd", 0.8535, 0.9135, 0.6875], ["Nd", 0.35, 0.4942, 0.7436], ["O", 0.4612, 0.0204, 0.4592], ["O", 0.8803, 0.2444, 0.7993], ["Al", 0.1423, 0.7529, 0.1152], ["Al", 0.3071, 0.5037, 0.194], ["O", 0.125, 0.439, 0.9564], ["O", 0.5252, 0.3829, 0.7348], ["O", 0.2091, 0.9516, 0.5175], ["O", 0.0271, 0.2302, 0.9754], ["O", 0.5306, 0.6234, 0.3851], ["Nd", 0.2137, 0.7744, 0.6882], ["O", 0.7864, 0.4109, 0.4188], ["Al", 0.6223, 0.5209, 0.8978], ["O", 0.9564, 0.0217, 0.8363], ["Nd", 0.901, 0.4739, 0.2586], ["O", 0.9579, 0.4587, 0.5908], ["O", 0.6924, 0.0198, 0.2683], ["Nd", 0.4283, 0.7197, 0.974], ["O", 0.2569, 0.0275, 0.1283], ["O", 0.6182, 0.3661, 0.2452], ["O", 0.5041, 0.5979, 0.8246], ["Nd", 0.8691, 0.0336, 0.3763], ["O", 0.3944, 0.8185, 0.5965], ["Al", 0.9953, 0.5743, 0.684], ["O", 0.2366, 0.1843, 0.3851], ["O", 0.7964, 0.0817, 0.5724], ["Al", 0.8273, 0.5341, 0.5155], ["O", 0.8194, 0.1569, 0.0041], ["Al", 0.754, 0.6767, 0.087], ["O", 0.5084, 0.3888, 0.4562], ["O", 0.7434, 0.8248, 0.1239], ["O", 0.2086, 0.5999, 0.1143], ["O", 0.0768, 0.9242, 0.0626], ["O", 0.2647, 0.3538, 0.5888], ["Al", 0.1574, 0.8336, 0.3665], ["Al", 0.1622, 0.5826, 0.9673], ["Al", 0.7635, 0.1675, 0.857], ["Al", 0.6653, 0.4224, 0.6868], ["O", 0.097, 0.1971, 0.1818], ["Al", 0.9689, 0.7253, 0.8671], ["O", 0.1947, 0.09, 0.8991], ["O", 0.3335, 0.2918, 0.8199], ["Nd", 0.9062, 0.419, 0.9384], ["O", 0.5066, 0.8049, 0.1629], ["O", 0.2832, 0.8227, 0.0841], ["O", 0.7269, 0.3003, 0.6247], ["Nd", 0.8675, 0.956, 0.0125], ["Al", 0.6688, 0.1698, 0.5814], ["O", 0.295, 0.1164, 0.6684], ["O", 0.5592, 0.8579, 0.8958], ["Al", 0.3559, 0.9147, 0.482], ["O", 0.4398, 0.5467, 0.1304], ["O", 0.6651, 0.6565, 0.9597]]}, "run_times": ["r²SCAN and HSE06 on the channel in our DFT code, 2 runs (3 to 12 atoms): 22 to 28 s each on 16 vCPUs (AMD EPYC, Intel Xeon).", "melt and quench of the film with PET-MAD, 16 runs (137 atoms): 819 to 2,213 s each on 4 vCPUs (AMD EPYC, Intel Xeon).", "relaxation of the sheet on the film with PET-MAD and D3, 16 runs (173 atoms): 257 to 993 s each on 4 vCPUs (AMD EPYC, Intel Xeon).", "r²SCAN+rVV10 relaxation of the stack in our DFT code, 16 runs (173 atoms): 75 to 126 s each on 16 vCPUs (AMD EPYC, Intel Xeon).", "melt, quench and vibrations of the glass with PET-MAD, on its energy's gradient, 6 runs (115 atoms): 2,290 to 3,091 s each on 4 vCPUs (Intel Xeon).", "r²SCAN relaxation of the glass in our DFT code, 6 runs (115 atoms): 107 to 1,157 s each on 16 vCPUs (AMD EPYC, Intel Xeon).", "levels of the glass in our DFT code, once with HSE06 and twice with dielectric-dependent PBE0, 6 runs (115 atoms): 227 to 377 s each on 16 vCPUs (AMD EPYC, Intel Xeon)."]}